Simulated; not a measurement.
{"material": "amorphous SiO₂/largely crystalline HfO₂ with an oxide layer of 75% Ga and 25% Sc", "family": "dipole layers between amorphous silica and largely crystalline hafnia", "design": {"dopant": "Sc", "codopant": "Ga", "share": 75}, "added_cations_1e14_per_cm2": {"Ga": 5.44, "Sc": 1.81}, "method": "Learned potentials made this structure. NEP89 quenched the two films, and PET-MAD relaxed them, and then, with every mass set to 25 u, melted the middle of the stack at 5000 K, held it at 3200 K for 4.5 ps, cooled it to 1400 K in 9 ps and then to 100 K, and relaxed it. r²SCAN at 500 eV (PAW, Γ point, dipole correction) then relaxed it for up to 12 steps, towards 0.12 eV/Å. Atoms tagged 0 stayed where the potentials put them, and those tagged 2 moved as one body. The undoped stacks' and crystalline oxides' values were calculated beforehand in the DFT code, with the same PAW files. A threshold shift is the vacuum step of a blank, which is the same stack with a layer of HfO₂, less this stack's.", "check_against_measurements": "This method missed its check: for six elements, differences between mean shifts were 0.32 V off, where 0.25 was allowed and predicting no change gives 0.44. That supports a large change's direction, and not its size. The other quantities are unchecked. No measured shift was compared for Ga. Measured with Sc alone, in other stacks: −0.05 V for a whole film of its oxide, with fixed charge taken out (Adachi et al., ECS Transactions 11(4), 157, 2007).", "limits": "There is no silicon channel, gate metal or fixed charge, and the layer was put at the interface by hand. The potentials have no explicit long-range electrostatics. PET-MAD's energies favour large dipoles more than r²SCAN's do, so it probably exaggerates differences between layers. The slab's free faces can set its gap. The melt's height is fixed by an assumed volume for each oxide, which the added thickness mostly repeats.", "note": "This is one small glass. Its step scatters from glass to glass by 0.6 to 1.2 V, depending on the layer, so only the mean of many is a prediction. A state's shares are as the DFT code divides it among the atoms, and another division would give other shares.", "zero_of_the_shifts": "The blank only adds HfO₂ to HfO₂, which should shift nothing, yet its vacuum step lies 0.26 ± 0.05 V from that of the stack with no layer, for an unknown cause. So the zero of these shifts is unsure by about that much, and those from the blank were mostly more negative than the measured ones.", "threshold_shift_of_all_cells_V": {"mean": 0.043, "standard_error": 0.068, "cells": 127, "mean_from_the_stack_with_no_layer": 0.308}, "r2SCAN": {"vacuum_step_hafnia_less_silica_eV": -0.479, "slab_gap_eV": 3.422, "highest_filled_state_shares": {"O": 0.94, "Si": 0.0, "Hf": 0.04, "Ga": 0.01, "Sc": 0.0}, "lowest_empty_state_shares": {"O": 0.54, "Si": 0.06, "Hf": 0.08, "Ga": 0.27, "Sc": 0.04}, "threshold_shift_V": -1.138, "largest_force_left_eV_per_angstrom": 0.06, "dopants": {"Ga": {"effective_coordination_number": 3.85, "oxygen_bond_angstrom": 1.858, "share_of_its_oxygens_on_Si": 0.5, "share_of_its_oxygens_on_Hf": 0.45}, "Sc": {"effective_coordination_number": 5.08, "oxygen_bond_angstrom": 2.07, "share_of_its_oxygens_on_Si": 0.0, "share_of_its_oxygens_on_Hf": 0.8}}, "Si_O_Si_bridges": 40, "oxygens_on_one_Si": 16, "O_O_bonds": 0}, "structure_from_the_learned_potentials": {"cell_angstrom": [10.5, 10.5, 28.0], "elements": "O O O O Si O Si O O O O O Si O O Si Si Si O Si Si O O O Si O Si O O Si O O O Si O O O O O Si Si O O Si O O O O O Si Si O O O O O O Si Si O Si O O O Si Si O O Si O O Si O O Hf Hf O O O O O O O O O Hf Hf O Hf O Hf Hf Hf Hf O O Hf O Hf O O O O O O O O Hf Hf O Hf Hf Hf O O O Hf O O O O O O Hf O Hf O O O O O O Hf Hf O O O Hf O O O O Hf Hf Ga O O O Ga O O Ga Ga O Ga O Sc Sc Ga O O O O O", "tags": "10110000110111101011100100001110110111110001000101110100000011100101001011211212112221121211122221221211121222221122222121121111121221211112221211111111111111111111", "positions_angstrom": [[4.047, 8.9, 9.049], [8.443, 6.073, 7.552], [8.869, 9.486, 15.635], [5.165, 9.363, 11.433], [9.724, 2.888, 8.034], [2.887, 0.908, 7.738], [4.263, 3.494, 6.706], [10.034, 6.24, 5.542], [0.862, 9.282, 9.812], [3.496, 3.369, 13.636], [4.219, 4.968, 6.039], [8.782, 6.145, 10.278], [3.473, 1.8, 9.051], [2.115, 7.085, 9.857], [1.062, 7.239, 14.292], [7.697, 0.242, 5.563], [2.574, 4.04, 14.843], [8.454, 5.959, 5.919], [2.798, 8.635, 11.782], [7.241, 4.327, 15.355], [8.156, 9.152, 14.249], [3.634, 6.554, 7.901], [2.22, 6.694, 5.736], [8.637, 3.843, 11.676], [1.938, 1.7, 6.652], [7.77, 4.581, 5.329], [6.352, 8.117, 5.823], [4.83, 7.526, 5.679], [7.537, 4.104, 9.359], [5.092, 9.868, 9.846], [7.175, 6.052, 12.464], [3.028, 2.708, 5.95], [8.916, 8.824, 8.744], [8.672, 5.248, 8.924], [8.655, 2.882, 6.846], [9.174, 2.106, 9.387], [6.641, 8.571, 14.352], [4.738, 3.726, 17.303], [2.636, 2.008, 10.446], [8.107, 2.901, 10.356], [7.491, 9.409, 8.206], [9.236, 10.458, 5.12], [0.541, 7.594, 7.637], [1.522, 8.214, 10.85], [6.641, 9.567, 5.091], [3.904, 3.24, 8.298], [10.012, 4.357, 8.668], [6.658, 9.761, 9.513], [6.643, 8.289, 7.406], [3.613, 7.326, 9.278], [8.487, 5.526, 11.767], [4.599, 7.275, 13.191], [7.672, 0.173, 7.198], [0.345, 7.789, 11.806], [0.144, 10.117, 7.405], [0.609, 8.67, 5.236], [5.844, 3.1, 6.535], [0.024, 8.908, 8.485], [0.727, 7.261, 6.037], [7.322, 1.73, 5.011], [10.395, 7.19, 13.228], [3.229, 5.4, 15.483], [7.474, 3.8, 16.931], [1.306, 0.767, 5.48], [0.179, 10.134, 5.774], [4.322, 7.966, 11.8], [0.671, 2.4, 7.453], [9.842, 5.687, 12.731], [3.73, 6.478, 6.303], [7.495, 7.1, 5.277], [4.729, 0.896, 9.558], [7.357, 3.101, 5.918], [10.172, 3.775, 17.466], [5.019, 2.114, 19.313], [7.427, 7.215, 22.561], [3.985, 1.783, 17.533], [0.009, 0.505, 17.179], [8.575, 1.966, 22.988], [5.198, 1.036, 13.013], [8.901, 3.717, 21.176], [6.77, 3.112, 14.372], [8.772, 4.76, 15.041], [3.324, 5.462, 22.986], [0.927, 3.713, 20.983], [0.888, 8.965, 22.941], [3.89, 5.585, 17.549], [1.229, 1.189, 15.574], [8.576, 8.964, 22.989], [10.008, 3.61, 13.725], [6.176, 3.718, 20.976], [8.949, 2.006, 17.678], [9.007, 5.549, 17.626], [6.412, 7.198, 18.861], [7.427, 3.716, 22.562], [3.33, 8.969, 22.985], [6.134, 8.967, 22.93], [4.766, 8.968, 21.455], [2.277, 5.279, 18.736], [10.018, 8.966, 21.466], [3.33, 1.966, 22.985], [2.3, 9.006, 18.993], [3.646, 3.716, 21.168], [5.081, 0.105, 17.713], [7.863, 0.311, 17.769], [7.562, 8.841, 19.165], [3.651, 7.216, 21.176], [7.568, 5.421, 19.024], [4.766, 1.968, 21.455], [7.43, 0.214, 22.562], [0.886, 1.967, 22.943], [10.018, 1.967, 21.468], [2.18, 3.714, 22.565], [1.215, 0.23, 18.824], [2.327, 2.858, 15.996], [8.899, 7.219, 21.17], [6.13, 5.466, 22.933], [2.18, 7.216, 22.566], [6.177, 7.214, 20.974], [0.929, 7.218, 20.982], [5.028, 7.204, 17.363], [3.65, 0.218, 21.169], [5.009, 5.468, 19.306], [1.138, 4.468, 14.318], [2.185, 0.215, 22.567], [2.293, 0.737, 13.794], [8.886, 8.941, 17.572], [6.202, 5.556, 15.214], [2.302, 2.109, 18.762], [10.297, 1.899, 19.32], [0.882, 5.47, 22.934], [7.798, 7.217, 17.255], [8.572, 5.468, 22.985], [4.764, 5.465, 21.457], [1.028, 3.699, 18.941], [6.134, 1.968, 22.929], [10.278, 5.532, 19.326], [5.027, 8.798, 19.387], [6.286, 3.719, 18.855], [2.503, 0.28, 17.017], [8.903, 0.216, 21.176], [0.928, 0.215, 20.986], [6.178, 0.215, 20.976], [1.142, 7.266, 18.8], [10.014, 5.469, 21.461], [6.264, 6.824, 13.899], [4.557, 6.929, 10.55], [10.062, 2.148, 15.127], [8.132, 10.428, 13.213], [6.419, 10.368, 19.021], [2.466, 7.212, 17.183], [0.56, 2.553, 12.455], [2.526, 7.237, 15.305], [2.208, 1.949, 12.233], [10.266, 7.197, 17.356], [6.834, 0.716, 12.327], [3.549, 8.75, 15.37], [4.104, 10.312, 14.364], [3.846, 8.944, 17.635], [5.088, 2.505, 14.174], [7.764, 2.473, 19.121], [4.559, 1.37, 15.523], [7.1, 1.852, 10.989], [10.304, 9.056, 19.186], [9.05, 7.954, 13.6]]}, "structure_after_r2SCAN": {"cell_angstrom": [10.5, 10.5, 28.0], "elements": "O O O O Si O Si O O O O O Si O O Si Si Si O Si Si O O O Si O Si O O Si O O O Si O O O O O Si Si O O Si O O O O O Si Si O O O O O O Si Si O Si O O O Si Si O O Si O O Si O O Hf Hf O O O O O O O O O Hf Hf O Hf O Hf Hf Hf Hf O O Hf O Hf O O O O O O O O Hf Hf O Hf Hf Hf O O O Hf O O O O O O Hf O Hf O O O O O O Hf Hf O O O Hf O O O O Hf Hf Ga O O O Ga O O Ga Ga O Ga O Sc Sc Ga O O O O O", "tags": "10110000110111101011100100001110110111110001000101110100000011100101001011211212112221121211122221221211121222221122222121121111121221211112221211111111111111111111", "positions_angstrom": [[4.008, 8.891, 9.008], [8.443, 6.073, 7.552], [8.858, 9.666, 15.272], [5.119, 9.349, 11.404], [9.724, 2.888, 8.034], [2.887, 0.908, 7.738], [4.263, 3.494, 6.706], [10.034, 6.24, 5.542], [0.902, 9.31, 9.771], [3.252, 3.457, 13.283], [4.219, 4.968, 6.039], [8.635, 6.172, 10.214], [3.44, 1.817, 9.041], [2.1, 7.063, 9.827], [0.898, 7.329, 14.135], [7.697, 0.242, 5.563], [2.374, 4.136, 14.553], [8.454, 5.959, 5.919], [2.748, 8.622, 11.754], [7.071, 4.31, 15.136], [8.037, 9.231, 13.985], [3.634, 6.554, 7.901], [2.22, 6.694, 5.736], [8.471, 3.884, 11.579], [1.938, 1.7, 6.652], [7.77, 4.581, 5.329], [6.352, 8.117, 5.823], [4.83, 7.526, 5.679], [7.494, 4.098, 9.23], [5.038, 9.851, 9.809], [6.981, 6.079, 12.389], [3.028, 2.708, 5.95], [8.914, 8.836, 8.755], [8.651, 5.236, 8.896], [8.655, 2.882, 6.846], [9.141, 2.112, 9.368], [6.551, 8.614, 14.199], [4.588, 3.856, 16.987], [2.556, 2.099, 10.362], [8.012, 2.911, 10.259], [7.491, 9.409, 8.206], [9.236, 10.458, 5.12], [0.541, 7.594, 7.637], [1.5, 8.202, 10.798], [6.641, 9.567, 5.091], [3.904, 3.24, 8.298], [10.012, 4.357, 8.668], [6.613, 9.769, 9.49], [6.643, 8.289, 7.406], [3.595, 7.319, 9.268], [8.292, 5.57, 11.689], [4.463, 7.206, 13.165], [7.672, 0.173, 7.198], [0.262, 7.717, 11.624], [0.144, 10.117, 7.405], [0.609, 8.67, 5.236], [5.844, 3.1, 6.535], [0.024, 8.908, 8.485], [0.727, 7.261, 6.037], [7.322, 1.73, 5.011], [10.249, 7.227, 13.063], [3.1, 5.472, 15.14], [7.198, 3.44, 16.52], [1.306, 0.767, 5.48], [0.179, 10.134, 5.774], [4.268, 7.952, 11.791], [0.671, 2.4, 7.453], [9.64, 5.729, 12.64], [3.73, 6.478, 6.303], [7.495, 7.1, 5.277], [4.655, 0.879, 9.584], [7.357, 3.101, 5.918], [10.021, 3.912, 17.109], [4.957, 2.187, 18.925], [7.358, 7.362, 22.17], [3.868, 1.934, 17.171], [-0.139, 0.561, 16.889], [8.505, 2.113, 22.598], [4.979, 1.16, 12.712], [8.832, 3.864, 20.785], [6.661, 3.328, 13.889], [8.589, 4.914, 14.998], [3.255, 5.609, 22.596], [0.858, 3.86, 20.592], [0.819, 9.112, 22.551], [3.835, 5.72, 17.201], [1.014, 1.264, 15.294], [8.507, 9.111, 22.598], [9.805, 3.663, 13.513], [6.106, 3.865, 20.585], [8.793, 2.128, 17.334], [9.013, 5.778, 17.118], [6.369, 7.337, 18.447], [7.358, 3.863, 22.172], [3.261, 9.116, 22.594], [6.065, 9.114, 22.539], [4.697, 9.115, 21.065], [2.199, 5.394, 18.347], [9.949, 9.113, 21.076], [3.26, 2.113, 22.594], [2.226, 9.152, 18.621], [3.577, 3.863, 20.777], [4.954, 0.23, 17.265], [7.703, 0.442, 17.371], [7.485, 8.998, 18.803], [3.581, 7.363, 20.785], [7.481, 5.502, 18.395], [4.697, 2.115, 21.064], [7.361, 0.361, 22.171], [0.816, 2.114, 22.553], [9.948, 2.114, 21.077], [2.11, 3.861, 22.175], [1.135, 0.366, 18.491], [2.131, 2.956, 15.684], [8.83, 7.366, 20.78], [6.06, 5.614, 22.542], [2.11, 7.363, 22.176], [6.107, 7.361, 20.583], [0.86, 7.366, 20.591], [4.971, 7.36, 16.976], [3.58, 0.365, 20.778], [4.966, 5.62, 18.924], [0.929, 4.571, 14.071], [2.115, 0.362, 22.176], [2.111, 0.844, 13.568], [8.83, 9.159, 17.242], [6.027, 5.547, 15.157], [2.2, 2.23, 18.392], [10.225, 2.048, 18.95], [0.813, 5.617, 22.543], [7.765, 7.446, 16.851], [8.503, 5.615, 22.594], [4.694, 5.612, 21.067], [0.911, 3.835, 18.552], [6.064, 2.116, 22.538], [10.206, 5.704, 18.915], [4.962, 8.955, 18.99], [6.215, 3.804, 18.476], [2.386, 0.416, 16.593], [8.833, 0.363, 20.785], [0.859, 0.362, 20.596], [6.108, 0.362, 20.585], [1.083, 7.399, 18.433], [9.944, 5.616, 21.07], [6.15, 6.859, 13.883], [4.538, 6.933, 10.534], [9.817, 2.249, 14.922], [7.933, 10.458, 12.909], [6.278, 10.5, 18.625], [2.423, 7.339, 16.828], [0.387, 2.628, 12.291], [2.491, 7.34, 14.95], [2.093, 2.136, 12.119], [10.246, 7.391, 16.953], [6.595, 0.698, 12.068], [3.434, 8.896, 15.017], [3.914, 10.553, 14.174], [3.756, 9.065, 17.261], [4.966, 2.706, 13.764], [7.69, 2.578, 18.844], [4.474, 1.676, 15.182], [6.941, 1.902, 10.812], [10.229, 9.182, 18.849], [8.905, 8.028, 13.32]]}, "run_times": ["melt and quench of 2 cells with the learned potential PET-MAD, 64 runs (164 atoms): 2,055 to 5,384 s each on 4 vCPUs (AMD EPYC, Intel Xeon).", "r²SCAN relaxation, 128 runs (164 atoms): 103 to 858 s each on 16 vCPUs (AMD EPYC, Intel Xeon).", "HSE06 single point, 4 runs (164 atoms): 388 to 704 s each on 16 vCPUs (AMD EPYC, Intel Xeon)."]}